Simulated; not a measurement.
{"formula": "Hg2TeS", "space_group": "P-4m2", "property": "band gap", "method": {"name": "HSE06, without phonons or spin–orbit coupling, but for the values that name the coupling", "program": "dft", "known_error": "In our tests HSE06 closed several narrow gaps, of up to 0.3 eV, and an optical one of 0.75 eV. A zero can also be false where the real crystal has a lower symmetry."}, "notes": ["The calculation keeps the crystal's symmetry, so it could miss a gap that needs orbitals or charges to order, or atoms to pair."], "caution": "The crystal's structure or ground state is in some doubt; see the notes after the results.", "values": {"band_gap_eV": 0.0, "band_gap_with_spin_orbit_eV": 0.0}, "structure": {"cell": {"a": 4.406, "c": 6.179}, "sites": [["Hg", "2g", 0, 0.5, 0.278], ["Te", "1a", 0, 0, 0], ["S", "1c", 0.5, 0.5, 0.5]], "relaxed_in": "r²SCAN+rVV10", "starting_structure": "a calculated one from the Open Quantum Materials Database"}, "ground_state": {"method": "r²SCAN+rVV10", "program": "dft", "energy_above_hull_meV_per_atom": 53, "band_gap_eV": 0.0, "band_gap_with_spin_orbit_eV": 0.0, "magnetic_order": "none"}, "notes_on_the_results": {"notes": ["The bands touch, cross or nearly do, so any gap is under 0.05 eV.", "The band edges aren't followed once the gap has closed, so how far the bands overlap or have crossed is unknown.", "When HSE06 is made self-consistent with spin–orbit coupling, any gap is still under 0.05 eV.", "The remaining notes are on the crystal's structure and ground state.", "Another structure of this formula, one from Alexandria in space group I-42d, lies 18 meV per atom below the crystal.", "The ground state's bands, in r²SCAN+rVV10, touch or overlap only slightly, and that functional can close a real gap."]}, "run_times": {"this_property": ["HSE06 single point with band energies (4 atoms, 108 k-points, bands at 3 k-points): 31 s on 16 vCPUs (AMD EPYC).", "HSE06+SOC single point with band energies (4 atoms, 108 k-points, bands at 1 k-point): 1.9 min on 16 vCPUs (AMD EPYC).", "Together these used 39 vCPU-minutes."]}}